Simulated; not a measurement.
{"formula": "SrIn2S4", "space_group": "Cccm", "property": "dielectric response", "method": {"name": "r²SCAN perturbation theory for the field, and r²SCAN+rVV10 finite displacements for the vibrations, at 0 K", "program": "dft", "known_error": "In our tests against measurements, in r²SCAN, electronic permittivities of main-group and closed-shell compounds were typically 4% too high (65 crystals), and static ones under 20 were 4% off (85, mostly measured at room temperature)."}, "notes": ["The indices and the reflectance, at normal incidence, hold well below the gap and above the vibrations, and the polarisability is by Clausius and Mossotti's relation. A single permittivity is a mean over directions, and the single index and the reflectance follow from the mean electronic permittivity. The principal indices are listed lowest first, and the birefringence is their spread.", "Tensors have x along a and y in the plane of a and b, and a Born tensor is that of the atom at its site's listed position, with a row for each direction of the field. An element's sites are numbered in the structure's order.", "The listed frequencies are harmonic, at Γ and transverse, with each degenerate set given once. Stability away from Γ wasn't calculated.", "The remaining notes are on the crystal's structure and ground state.", "The gap in r²SCAN+rVV10 is typically 20 to 30% too narrow, by our tests."], "structure": {"cell": {"a": 6.543, "b": 10.41, "c": 10.543}, "sites": [["Sr", "4a", 0, 0, 0.25], ["In", "8l", 0.0034, 0.2772, 0], ["S", "8k", 0.25, 0.25, 0.1774], ["S", "8l", 0.2176, 0.9262, 0]], "relaxed_in": "r²SCAN+rVV10", "starting_structure": "a calculated one from the Open Quantum Materials Database"}, "values": {"static_permittivity": 9.86, "electronic_permittivity": 5.2, "ionic_permittivity": 4.66, "refractive_index": 2.28, "principal_refractive_indices": [2.17, 2.196, 2.466], "birefringence": 0.295, "reflectance_below_the_gap": 0.152, "electronic_polarisability_Å3_per_formula_unit": 25.0, "static_permittivity_tensor": [[11.1, 0, 0], [0, 10.2, 0], [0, 0, 8.31]], "electronic_permittivity_tensor": [[6.08, 0, 0], [0, 4.82, 0], [0, 0, 4.71]], "born_charges_e": [{"site": "Sr", "mean": 2.56, "tensor": [[2.06, 0, 0], [0, 2.73, 0], [0, 0, 2.88]]}, {"site": "In", "mean": 2.85, "tensor": [[3.68, -0.09, 0], [0.11, 2.51, 0], [0, 0, 2.34]]}, {"site": "S1", "mean": -2.04, "tensor": [[-2.35, -0.21, 0], [-0.29, -1.63, 0], [0, 0, -2.14]]}, {"site": "S2", "mean": -2.08, "tensor": [[-2.37, 0, 0], [0.09, -2.24, 0], [0, 0, -1.64]]}], "infrared_active_frequencies_cm-1": [55, 56, 85, 105, 107, 167, 169, 195, 229, 231, 265, 281, 298, 317, 319], "permittivity_that_each_adds": [0.09, 0.03, 0.12, 0.18, 0.06, 0.29, 1.25, 0.84, 0.76, 0.1, 0.18, 0.0, 0.3, 0.28, 0.19], "other_optical_frequencies_cm-1": [56, 63, 67, 71, 76, 79, 91, 136, 155, 161, 162, 167, 172, 181, 194, 254, 254, 257, 275, 324, 328, 332, 366, 373], "highest_polar_longitudinal_frequency_cm-1": 353}, "ground_state": {"method": "r²SCAN+rVV10", "program": "dft", "energy_above_hull_meV_per_atom": 16, "magnetic_order": "none"}, "notes_on_the_results": {"notes": ["Of the 4.66 that the ions add to the mean permittivity, 1.25 comes from the vibration at 169 cm⁻¹ (kinetic energy 80% S and 12% In), 0.84 from that at 195 cm⁻¹ (76% S and 19% Sr) and 0.76 from that at 229 cm⁻¹ (81% S and 19% In). The lowest vibration that adds 0.1 or more is at 85 cm⁻¹ (72% Sr, 17% In and 11% S), and adds 0.12. The polar vibrations' mean frequency, weighted by what each adds and taken over inverse squares, is 175 cm⁻¹. That leaves out those under 56 cm⁻¹, which together add only 0.09.", "The lowest optical vibration's kinetic energy is 72% In and 28% S, and the highest one's 83% S and 17% In.", "The structure's symmetry forbids piezoelectricity.", "The remaining notes are on the crystal's structure and ground state.", "The crystal lies 16 meV per atom above another structure of this formula, a measured one (COD 8104369) in space group Fddd."]}, "run_times": {"this_property": ["r²SCAN+rVV10 finite-difference Γ-point phonons with their ground state (14 atoms, 48 k-points): 78 s on 16 vCPUs (Intel Xeon).", "r²SCAN DFPT permittivity and Born charges with their ground state (14 atoms, 48 k-points, further k-points of its own for the field's response): 16 s on 16 vCPUs (AMD EPYC).", "Together these used 25 vCPU-minutes."]}}